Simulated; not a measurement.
{"formula": "TmNi4Au", "space_group": "F-43m", "property": "magnetic moments under pressure", "method": {"name": "r²SCAN, from cells of slightly less and more volume with the shape and atoms relaxed, at 0 K", "program": "our DFT code", "known_error": "In our tests of r²SCAN on three strongly magnetic metals, the net moment's fall with pressure was within 12% of the measured one in two of them, but three times too small in YFe₂, and in 29 crystals whose d ln m/d ln V was 1 or more, another meta-GGA found no magnetic order in half, and typically differed by a factor of two in the rest; none of those tests used our PAW files with 4f in the core."}, "notes": ["The values leave out spin–orbit coupling.", "The remaining notes are on the crystal's structure and ground state.", "Tm is calculated as trivalent, with its 4f electrons held in the core, so their moment and levels are left out. Its PAW file is pslibrary's, regenerated with an added f projector that was set by agreement with VASP.", "The ground state's values with spin–orbit coupling are our DFT code's without it, plus the changes that VASP finds in r²SCAN, since our DFT code can't add it with our PAW files that hold 4f electrons in the core."], "caution": "The crystal's structure or ground state is in some doubt; see the notes after the results.", "structure": {"cell": {"a": 6.867}, "sites": [["Tm", "4a", 0, 0, 0], ["Ni", "16e", 0.6242, 0.6242, 0.6242], ["Au", "4c", 0.25, 0.25, 0.25]], "relaxed_in": "r²SCAN", "starting_structure": "a calculated one from the Materials Project"}, "values": {"log_moment_slope_with_log_volume": 2.48, "hydrostatic_bulk_modulus_GPa": 166}, "ground_state": {"method": "r²SCAN", "program": "our DFT code", "energy_above_hull_meV_per_atom": 7, "magnetic_order_without_4f_moments": "ferromagnetic"}, "notes_on_the_results": {"notes": ["With 2% less and more volume (steps of 0.02 in ln V), and the shape and atoms relaxed, in the same magnetic order, the pressure changes by +3.47 and −3.18 GPa, which is a bulk modulus of 166 GPa.", "The integral of the spin density's size, which is 0.32 μB per atom, changes by −5.82% when squeezed and by +4.10% when stretched, so d ln m/d ln V is 2.48. The net moment changes by −0.069 and +0.045 μB per formula unit.", "The remaining notes are on the crystal's structure and ground state.", "DFT often gives a metal weak moments, outside its 4f shells, that the real one lacks, so this one's may not be real."]}, "run_times": {"this_property": ["Our DFT code, r²SCAN relaxation in a fixed cell, 3 runs (6 atoms, 10×10×10 k-mesh, spin-polarised, 3 steps): 15 to 18 s each on 16 vCPUs (AMD EPYC), summing to 50 s."]}}